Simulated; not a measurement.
{"formula": "La5Ge3N", "space_group": "I4/mcm", "property": "band gap", "method": {"name": "HSE06, without phonons or spin–orbit coupling", "program": "dft", "known_error": "In our tests HSE06 closed several narrow gaps, of up to 0.3 eV, and an optical one of 0.75 eV. A zero can also be false where the real crystal has a lower symmetry."}, "notes": ["The calculation keeps the crystal's symmetry, so it could miss a gap that needs orbitals or charges to order, or atoms to pair."], "caution": "The crystal's structure or ground state is in some doubt; see the notes after the results.", "values": {"band_gap_eV": 0.0}, "structure": {"cell": {"a": 8.357, "c": 14.291}, "sites": [["La", "4c", 0, 0, 0], ["La", "16l", 0.1545, 0.6545, 0.1469], ["Ge", "4a", 0, 0, 0.25], ["Ge", "8h", 0.3563, 0.8563, 0], ["N", "4b", 0, 0.5, 0.25]], "relaxed_in": "r²SCAN", "starting_structure": "a calculated one from the Alexandria database"}, "ground_state": {"method": "r²SCAN", "program": "dft", "energy_above_hull_meV_per_atom": 26, "band_gap_eV": 0.0, "magnetic_order": "none"}, "notes_on_the_results": {"notes": ["The valence and conduction bands overlap, by at least 0.14 eV.", "The remaining notes are on the crystal's structure and ground state.", "The ground state's bands, in r²SCAN, touch or overlap only slightly, and that functional can close a real gap."]}, "run_times": {"this_property": ["HSE06 single point with band energies (18 atoms, 32 k-points, bands at 6 k-points): 52 s on 16 vCPUs (AMD EPYC)."]}}